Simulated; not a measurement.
{"formula": "NaAu(SO4)2", "space_group": "P2_1/c", "property": "Mössbauer parameters", "of": {"nucleus": "197Au"}, "method": {"name": "r²SCAN", "program": "dft", "known_error": "Those of linear gold(I) were 11 to 38% too small, and those of square-planar gold(III) up to 1.9 mm/s off, most of all where the measured one is near zero."}, "notes": ["Spin–orbit coupling is left out, which can move the gradients at and beside Au. In our tests it moved some heavy elements' by next to nothing, and Bi's in Bi₂Se₃ by over half.", "The remaining notes are on the crystal's structure and ground state.", "In our tests on compounds of Rh, Ir, Pd, Pt or Au with oxygen or a halogen, the gap in r²SCAN was typically 30 to 50% narrower than HSE06's, which may itself be too wide."], "values": {"sites": {"Au": {"isomer_shift_mm_per_s": null, "quadrupole_splitting_mm_per_s": -0.98, "Vzz_1e21_V_per_m2": -8.72, "asymmetry": 0.61, "Vzz_axis": "at 73° to its shortest bond (to O)"}}}, "structure": {"cell": {"a": 4.715, "b": 8.373, "c": 9.165, "beta": 114.73}, "sites": [["Na", "2a", 0, 0, 0], ["Au", "2c", 0, 0, 0.5], ["S", "4e", 0.3968, 0.2093, 0.3868], ["O", "4e", 0.2337, 0.1097, 0.2497], ["O", "4e", 0.2467, 0.7047, 0.0602], ["O", "4e", 0.3185, 0.1233, 0.8709], ["O", "4e", 0.365, 0.1404, 0.5352]], "relaxed_in": "r²SCAN", "starting_structure": "a measured one from the Crystallography Open Database"}, "ground_state": {"method": "r²SCAN", "program": "dft", "energy_above_hull_meV_per_atom": 0, "magnetic_order": "none"}, "notes_on_the_results": {"notes": ["The parameters are for atoms at rest. Velocities are for the γ ray of 77.3 keV. The splitting has the sign of eQVzz, for the ground level's tabulated quadrupole moment Q of +547 mb (Stone, IAEA, INDC(NDS)-0833, 2021).", "At Au the isomer shift comes out as −0.57 mm/s.", "By Löwdin's projections in the DFT code, Au's d orbitals hold 8.99 electrons, and dxy + dx²−y² − (dxz + dyz)/2 − dz² is −0.65, with z along the axis of Vzz. These counts move charge from anions to cations, so they compare only between sites with like neighbours, and to about 0.03 electron. A positive imbalance makes Vzz more positive, but uneven p orbitals, which aren't counted, often outweigh it.", "The isomer shift is against a source in Pt, from the density at the nucleus by a straight line that is fitted to the measured shifts of 12 sites. It misses those by nearly a fifth of their range, so the shift isn't given as a value."]}, "run_times": {"this_property": ["r²SCAN single point with electric field gradients (24 atoms, 128 k-points): 47 s on 4 vCPUs (Intel Xeon).", "r²SCAN single point (24 atoms, 128 k-points): 15 s on 16 vCPUs (AMD EPYC).", "Together these used 7.1 vCPU-minutes."]}}